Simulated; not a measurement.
{"formula": "Sr3CaFe4O12", "space_group": "Amm2", "property": "magnetic ground state among collinear orders", "method": {"name": "r²SCAN+U (U = 2.5 eV on Fe)", "program": "dft", "known_error": "On oxides and halides with a U in our tests, it told rightly whether a magnet has a net moment or is an antiferromagnet in 158 of 184, missed measured ordered moments by 0.3 μB on average, and gave an order to 10 of 11 that really have none. Its competing phases and elements may have used one too. Put on one zero, their energies agreed within 0.13 meV per atom in nine of ten, but about one magnetic run in fifty ended in another state."}, "notes": ["The moments are spins alone, and a site's is that within a sphere whose radius is about 0.4 of its atom's shortest bond.", "A label such as O3 counts that element's sites, in the structure's order.", "The polarisation is averaged over about 0.1 eV."], "caution": "Some of these results are doubtful; see the notes after them.", "structure": {"cell": {"a": 7.654, "b": 7.646, "c": 7.694}, "sites": [["Sr", "2a", 0, 0, 0], ["Sr", "2a", 0, 0, 0.4981], ["Sr", "2b", 0.5, 0, 0.502], ["Ca", "2b", 0.5, 0, 0.0062], ["Fe", "8f", 0.2518, 0.25, 0.2509], ["O", "4c", 0.2309, 0, 0.2467], ["O", "4c", 0.2777, 0, 0.7614], ["O", "4d", 0, 0.2295, 0.75], ["O", "4e", 0.5, 0.2232, 0.2442], ["O", "8f", 0.2529, 0.2466, 0.5007]], "relaxed_in": "r²SCAN+U (U = 2.5 eV on Fe)", "starting_structure": "a calculated one from the Materials Project"}, "values": {"magnetic_order": "ferromagnetic", "kind_of_order_is_decided_in_this_method": true, "net_moment_μB_per_formula_unit": 16.0, "magnetisation_T": 0.83, "site_moments_μB": {"Fe": 3.48, "O3": 0.07, "O4": 0.06, "O1": 0.05, "O5": 0.06, "O2": 0.06}, "spin_polarisation_at_fermi_level_percent": 100, "whole_band_gap_of_the_insulating_spin_eV": 1.17, "list_of_orders": [{"order": "parallel spins", "energy_meV_per_magnetic_atom": 0}, {"order": "spins opposed in none of the Fe–Fe pairs at 3.79 Å, none at 3.82 Å and 1/3 at 3.85 Å", "energy_meV_per_magnetic_atom": 20}, {"order": "spins opposed in all of the Fe–Fe pairs at 3.79 Å, none at 3.82 Å and none at 3.85 Å", "energy_meV_per_magnetic_atom": 22}, {"order": "spins opposed in none of the Fe–Fe pairs at 3.79 Å, half at 3.82 Å and 1/3 at 3.85 Å", "energy_meV_per_magnetic_atom": 61}, {"order": "spins opposed in all of the Fe–Fe pairs at 3.79 Å, all at 3.82 Å and all at 3.85 Å", "energy_meV_per_magnetic_atom": 375}]}, "ground_state": {"method": "r²SCAN+U", "program": "dft", "energy_above_hull_meV_per_atom": 12}, "notes_on_the_results": {"notes": ["By their coarse meshes of k-points, the list's energies can be several meV off.", "The crystal's relaxation began in space group Pm with 20 atoms in the primitive cell, and ended within 0.03 Å of the higher symmetry of space group Amm2.", "The pairs that O bridges at over 140° are Fe–O–Fe at 3.80 to 3.85 Å (167 to 178°).", "This is the lowest state found from 19 collinear starts. The list's distances and energies, per Fe, are from rougher runs with fewer k-points, on the structure relaxed from parallel spins. With the two compared states relaxed and with the full k-points, the best other state lies 19.7 meV per Fe higher. The best other state turns over less often than the simplest orders do, as with two layers up and two down. Against parallel spins, one of the simplest lies at +87 meV per Fe with the full k-points, and any that had only a rougher run may lie lower. The list leaves out further states, from +93 up.", "The electrons with a U may settle in several states, and this is the lowest that a search found in this cell.", "It is a half-metal, with its gap in the minority spin.", "The crystal comes out as a metal with its U, which suits insulators: a U favours moments, and an order of charges or orbitals that would open a gap can be missed."]}}